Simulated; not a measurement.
{"formula": "BaRh2In2", "space_group": "C2/m", "property": "electric field gradients and quadrupole couplings", "method": {"name": "r²SCAN", "program": "dft", "known_error": "In our tests on 74 crystals, 83 quadrupole couplings of various elements lay typically 10% from the measured ones, and within 25% four times in five, though small ones can be far off."}, "notes": ["The gradients are for atoms at rest. Vzz is the tensor's principal value of largest size. A coupling is the size of eQVzz/h, for the isotope's tabulated quadrupole moment Q (Stone, IAEA, INDC(NDS)-0833, 2021).", "Spin–orbit coupling is left out, which can move the gradients at and beside In. In our tests it moved some heavy elements' by next to nothing, and Bi's in Bi₂Se₃ by over half."], "caution": "Some of these results are doubtful; see the notes after them.", "values": {"sites": {"Ba": {"Vzz_1e21_V_per_m2": -10.8, "asymmetry": 0.5, "isotope": "137Ba", "quadrupole_coupling_size_MHz": 61.4, "highest_NQR_line_MHz": 31.9}, "Rh": {"Vzz_1e21_V_per_m2": -3.7, "asymmetry": 0.72}, "In": {"Vzz_1e21_V_per_m2": -8.81, "asymmetry": 0.13, "Vzz_axis": "towards a neighbouring Rh", "isotope": "115In", "quadrupole_coupling_size_MHz": 164, "highest_NQR_line_MHz": 27.4}}}, "structure": {"cell": {"a": 11.286, "b": 4.448, "c": 5.026, "beta": 104.89}, "sites": [["Ba", "2a", 0, 0, 0], ["Rh", "4i", 0.2569, 0, 0.8607], ["In", "4i", 0.3488, 0, 0.4192]], "relaxed_in": "r²SCAN", "starting_structure": "a calculated one, made by putting other elements into a structure from the Materials Project or the Crystallography Open Database and relaxing it with the learned potential PET-OMat"}, "ground_state": {"method": "r²SCAN", "program": "dft", "energy_above_hull_meV_per_atom": 32, "magnetic_order": "none"}, "notes_on_the_results": {"notes": ["By Löwdin's projections, In's p orbital along the axis of Vzz holds 0.68 electrons, and the two across it 0.64 each on average. These counts move charge from anions to cations, so they compare only between sites with like neighbours, and to about 0.03 electron. In our tests an imbalance of under 0.2 electron followed the gradient poorly.", "At Ba and Rh, a coarser mesh of k-points may change the gradient by up to a quarter, or by 0.04 × 10²¹ V/m² where it is small.", "The remaining notes are on the crystal's structure and ground state.", "Another structure of this formula, one from Alexandria in space group Fddd, lies 22 meV per atom below the crystal."]}, "run_times": {"this_property": ["r²SCAN single point with electric field gradients, 2 runs (5 atoms): 11 s (1,625 k-points) and 23 s (3,360 k-points) on 16 vCPUs (AMD EPYC).", "r²SCAN single point (5 atoms, 768 k-points): 29 s on 4 vCPUs (AMD EPYC).", "Together these used 11 vCPU-minutes."]}}